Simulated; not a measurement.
{"material": "amorphous SiO₂/largely crystalline HfO₂ with an oxide layer of 50% Ca and 50% Sc", "family": "dipole layers between amorphous silica and largely crystalline hafnia", "design": {"dopant": "Sc", "codopant": "Ca", "share": 50}, "added_cations_1e14_per_cm2": {"Ca": 3.63, "Sc": 3.63}, "method": "Learned potentials made this structure. NEP89 quenched the two films, and PET-MAD relaxed them, and then, with every mass set to 25 u, melted the middle of the stack at 5000 K, held it at 3200 K for 4.5 ps, cooled it to 1400 K in 9 ps and then to 100 K, and relaxed it. r²SCAN at 500 eV (PAW, Γ point, dipole correction) then relaxed it for up to 12 steps, towards 0.12 eV/Å. Atoms tagged 0 stayed where the potentials put them, and those tagged 2 moved as one body. The undoped stacks' and crystalline oxides' values were calculated beforehand in the DFT code, with the same PAW files. A threshold shift is the vacuum step of a blank, which is the same stack with a layer of HfO₂, less this stack's.", "check_against_measurements": "This method missed its check: for six elements, differences between mean shifts were 0.32 V off, where 0.25 was allowed and predicting no change gives 0.44. That supports a large change's direction, and not its size. The other quantities are unchecked. No measured shift was compared for Ca. Measured with Sc alone, in other stacks: −0.05 V for a whole film of its oxide, with fixed charge taken out (Adachi et al., ECS Transactions 11(4), 157, 2007).", "limits": "There is no silicon channel, gate metal or fixed charge, and the layer was put at the interface by hand. The potentials have no explicit long-range electrostatics. PET-MAD's energies favour large dipoles more than r²SCAN's do, so it probably exaggerates differences between layers. The slab's free faces can set its gap. The melt's height is fixed by an assumed volume for each oxide, which the added thickness mostly repeats.", "note": "This is one small glass. Its step scatters from glass to glass by 0.6 to 1.2 V, depending on the layer, so only the mean of many is a prediction. A state's shares are as the DFT code divides it among the atoms, and another division would give other shares.", "zero_of_the_shifts": "The blank only adds HfO₂ to HfO₂, which should shift nothing, yet its vacuum step lies 0.26 ± 0.05 V from that of the stack with no layer, for an unknown cause. So the zero of these shifts is unsure by about that much, and those from the blank were mostly more negative than the measured ones.", "threshold_shift_of_all_cells_V": {"mean": -0.496, "standard_error": 0.076, "cells": 128, "mean_from_the_stack_with_no_layer": -0.231}, "r2SCAN": {"vacuum_step_hafnia_less_silica_eV": -0.397, "slab_gap_eV": 4.131, "highest_filled_state_shares": {"Si": 0.0, "O": 0.94, "Hf": 0.03, "Ca": 0.0, "Sc": 0.03}, "lowest_empty_state_shares": {"Si": 0.18, "O": 0.6, "Hf": 0.02, "Ca": 0.04, "Sc": 0.16}, "threshold_shift_V": -1.435, "largest_force_left_eV_per_angstrom": 0.109, "dopants": {"Ca": {"effective_coordination_number": 4.89, "oxygen_bond_angstrom": 2.339, "share_of_its_oxygens_on_Si": 0.38, "share_of_its_oxygens_on_Hf": 0.62}, "Sc": {"effective_coordination_number": 4.72, "oxygen_bond_angstrom": 2.052, "share_of_its_oxygens_on_Si": 0.38, "share_of_its_oxygens_on_Hf": 0.62}}, "Si_O_Si_bridges": 43, "oxygens_on_one_Si": 10, "O_O_bonds": 0}, "structure_from_the_learned_potentials": {"cell_angstrom": [10.5, 10.5, 29.0], "elements": "Si O O O O Si O Si O O O O O O O O Si O O O O Si Si O Si Si Si Si O O O O O O O O O Si O O O Si Si O O O Si O Si Si Si Si O O Si O O O O O O O Si Si O O Si Si O Si O O Hf O O O Hf O O Hf O Hf Hf Hf O O O Hf Hf Hf O O O O O O O O O O O Hf O Hf Hf O O O Hf Hf O Hf O Hf O O O O O Hf Hf O O O O O Hf O O O O Hf Hf O Hf O O O O O O O Hf Hf O Ca O O Sc Ca Sc Sc Ca Sc Ca O O O O O O O", "tags": "111110011001101000000000011101110111111111001001100110110110101100000001212111111121211212121212122122221121111111212222212221112212211122221222111111111111111111", "positions_angstrom": [[0.135, 9.173, 10.895], [5.982, 4.266, 11.568], [8.623, 0.477, 13.719], [2.678, 6.47, 12.456], [4.239, 0.2, 10.676], [8.188, 0.898, 7.01], [1.486, 5.811, 5.361], [2.488, 5.946, 14.07], [0.027, 9.59, 12.466], [5.612, 6.841, 7.357], [10.018, 4.666, 8.62], [7.987, 3.272, 9.952], [0.327, 5.555, 12.25], [2.063, 1.444, 7.981], [9.138, 9.061, 10.29], [3.98, 1.221, 6.032], [5.26, 0.381, 6.603], [0.76, 6.857, 7.676], [5.217, 0.581, 8.204], [10.128, 4.132, 6.114], [8.543, 2.496, 7.336], [6.962, 6.324, 8.156], [1.515, 7.2, 6.27], [6.756, 0.891, 6.198], [4.861, 9.972, 9.312], [1.434, 6.33, 11.391], [9.206, 2.315, 10.525], [7.575, 1.02, 12.59], [9.312, 0.175, 6.036], [4.605, 2.366, 12.564], [8.372, 5.326, 11.502], [1.656, 5.591, 9.954], [3.102, 7.544, 6.484], [0.131, 9.765, 14.984], [6.14, 0.24, 12.545], [3.775, 6.216, 15.073], [6.316, 9.398, 9.899], [9.528, 4.63, 12.432], [1.191, 10.255, 10.245], [10.314, 1.741, 9.455], [6.572, 5.53, 9.496], [4.577, 0.715, 12.224], [1.259, 4.335, 6.074], [4.125, 8.691, 8.619], [0.929, 7.789, 10.927], [7.865, 5.227, 7.29], [2.407, 1.551, 6.351], [8.582, 8.385, 13.952], [9.576, 9.647, 13.774], [0.943, 5.465, 8.497], [9.067, 4.085, 7.369], [7.818, 9.151, 9.312], [7.228, 2.521, 13.022], [0.387, 9.993, 7.9], [7.561, 8.294, 15.281], [1.366, 6.958, 14.644], [1.448, 0.438, 5.655], [8.401, 1.042, 11.191], [2.387, 4.338, 14.042], [7.754, 7.709, 8.589], [9.898, 3.164, 11.738], [8.077, 10.421, 8.355], [7.243, 4.592, 10.613], [5.858, 3.394, 12.914], [0.643, 8.482, 5.717], [5.111, 9.277, 6.278], [0.287, 9.986, 6.277], [4.492, 8.036, 7.162], [2.027, 2.975, 5.617], [0.948, 0.635, 8.901], [1.867, 4.512, 7.577], [5.972, 5.857, 16.574], [8.472, 9.651, 22.101], [5.769, 3.656, 17.668], [4.592, 9.644, 23.587], [8.822, 0.908, 18.069], [10.245, 0.835, 19.51], [0.991, 0.641, 17.795], [0.839, 4.589, 17.856], [2.156, 6.064, 18.454], [8.836, 7.929, 18.097], [4.948, 7.88, 19.548], [0.638, 0.89, 23.198], [2.36, 9.61, 18.088], [7.357, 0.902, 21.817], [8.449, 4.582, 17.898], [8.788, 9.663, 19.981], [5.889, 0.897, 23.211], [7.445, 6.363, 18.05], [3.23, 6.135, 22.106], [3.516, 9.576, 19.824], [1.783, 9.637, 23.625], [5.981, 6.055, 19.444], [4.592, 6.139, 23.588], [3.482, 6.02, 20.006], [1.784, 6.135, 23.625], [3.521, 0.948, 17.945], [7.037, 6.151, 23.639], [1.787, 2.636, 23.624], [0.752, 6.144, 19.88], [4.642, 4.395, 21.623], [0.64, 7.888, 23.202], [4.638, 0.892, 21.626], [0.639, 4.388, 23.201], [2.039, 2.582, 17.827], [3.291, 9.326, 16.178], [4.595, 2.647, 23.58], [6.066, 2.577, 19.834], [7.446, 2.61, 18.162], [10.196, 7.906, 19.579], [0.738, 2.627, 19.401], [4.889, 0.925, 19.509], [5.892, 4.235, 14.292], [9.972, 4.449, 19.427], [9.885, 0.902, 21.614], [3.481, 2.66, 19.899], [9.889, 7.896, 21.618], [4.642, 7.887, 21.629], [9.842, 9.651, 23.572], [5.889, 4.397, 23.213], [8.475, 6.151, 22.106], [8.017, 9.548, 16.224], [7.36, 7.899, 21.821], [7.038, 2.648, 23.633], [7.035, 9.649, 23.63], [8.711, 6.157, 19.934], [4.81, 4.216, 19.439], [6.048, 9.66, 19.792], [2.111, 0.887, 21.81], [9.843, 6.146, 23.58], [8.744, 2.757, 19.885], [8.473, 2.652, 22.102], [3.228, 9.638, 22.108], [0.843, 9.59, 19.712], [7.553, 9.707, 18.305], [1.092, 7.799, 17.871], [9.887, 4.399, 21.617], [2.116, 7.886, 21.816], [7.36, 4.404, 21.822], [2.112, 4.387, 21.811], [3.369, 4.425, 17.806], [9.845, 2.647, 23.574], [5.891, 7.895, 23.215], [3.228, 2.639, 22.103], [1.37, 2.362, 15.921], [10.275, 7.582, 16.034], [8.102, 6.825, 15.874], [3.63, 7.579, 18.025], [4.663, 4.395, 16.059], [4.933, 0.456, 15.997], [4.75, 7.563, 16.242], [2.631, 2.446, 14.385], [2.206, 9.085, 14.166], [7.728, 4.525, 15.377], [9.75, 1.226, 16.004], [6.202, 8.141, 17.832], [9.074, 4.562, 13.963], [6.257, 0.819, 17.86], [3.457, 0.299, 13.316], [7.969, 2.731, 16.148], [4.114, 2.488, 15.555], [5.992, 8.495, 14.985]]}, "structure_after_r2SCAN": {"cell_angstrom": [10.5, 10.5, 29.0], "elements": "Si O O O O Si O Si O O O O O O O O Si O O O O Si Si O Si Si Si Si O O O O O O O O O Si O O O Si Si O O O Si O Si Si Si Si O O Si O O O O O O O Si Si O O Si Si O Si O O Hf O O O Hf O O Hf O Hf Hf Hf O O O Hf Hf Hf O O O O O O O O O O O Hf O Hf Hf O O O Hf Hf O Hf O Hf O O O O O Hf Hf O O O O O Hf O O O O Hf Hf O Hf O O O O O O O Hf Hf O Ca O O Sc Ca Sc Sc Ca Sc Ca O O O O O O O", "tags": "111110011001101000000000011101110111111111001001100110110110101100000001212111111121211212121212122122221121111111212222212221112212211122221222111111111111111111", "positions_angstrom": [[0.149, 9.123, 10.839], [5.818, 4.058, 11.368], [8.542, 0.284, 13.579], [2.602, 6.321, 12.398], [4.151, 0.112, 10.63], [8.188, 0.898, 7.01], [1.486, 5.811, 5.361], [2.31, 5.63, 13.928], [-0.002, 9.472, 12.414], [5.612, 6.841, 7.357], [10.018, 4.666, 8.62], [7.95, 3.217, 9.869], [0.162, 5.544, 12.071], [2.063, 1.444, 7.981], [9.154, 9.017, 10.242], [3.98, 1.221, 6.032], [5.26, 0.381, 6.603], [0.76, 6.857, 7.676], [5.217, 0.581, 8.204], [10.128, 4.132, 6.114], [8.543, 2.496, 7.336], [6.962, 6.324, 8.156], [1.515, 7.2, 6.27], [6.756, 0.891, 6.198], [4.861, 9.972, 9.312], [1.377, 6.266, 11.327], [9.145, 2.244, 10.463], [7.501, 0.879, 12.477], [9.312, 0.175, 6.036], [4.493, 2.18, 12.445], [8.192, 5.157, 11.584], [1.689, 5.54, 9.917], [3.102, 7.544, 6.484], [-0.073, 9.399, 14.888], [6.067, 0.089, 12.483], [3.565, 5.794, 14.962], [6.32, 9.407, 9.892], [9.465, 4.514, 12.394], [1.184, 10.256, 10.243], [10.283, 1.712, 9.404], [6.569, 5.521, 9.482], [4.5, 0.546, 12.18], [1.259, 4.335, 6.074], [4.125, 8.691, 8.619], [0.974, 7.756, 10.838], [7.865, 5.227, 7.29], [2.407, 1.551, 6.351], [8.393, 8.155, 13.618], [9.422, 9.397, 13.636], [0.943, 5.465, 8.497], [9.067, 4.085, 7.369], [7.819, 9.15, 9.305], [7.14, 2.391, 12.85], [0.387, 9.993, 7.9], [7.344, 7.948, 14.929], [1.203, 6.651, 14.495], [1.448, 0.438, 5.655], [8.336, 0.947, 11.079], [2.14, 4.047, 13.724], [7.754, 7.709, 8.589], [9.85, 3.073, 11.667], [8.077, 10.421, 8.355], [7.149, 4.485, 10.563], [5.736, 3.221, 12.741], [0.643, 8.482, 5.717], [5.111, 9.277, 6.278], [0.287, 9.986, 6.277], [4.492, 8.036, 7.162], [2.027, 2.975, 5.617], [0.948, 0.635, 8.901], [1.867, 4.512, 7.577], [5.817, 5.516, 16.347], [8.279, 9.249, 21.786], [5.622, 3.306, 17.413], [4.398, 9.242, 23.272], [8.652, 0.523, 17.766], [10.067, 0.434, 19.214], [0.831, 0.285, 17.527], [0.681, 4.177, 17.564], [1.979, 5.685, 18.148], [8.658, 7.557, 17.782], [4.764, 7.513, 19.257], [0.444, 0.488, 22.883], [2.182, 9.231, 17.807], [7.164, 0.5, 21.503], [8.299, 4.251, 17.523], [8.612, 9.267, 19.663], [5.696, 0.495, 22.896], [7.256, 6.004, 17.789], [3.036, 5.733, 21.792], [3.335, 9.194, 19.529], [1.59, 9.235, 23.31], [5.796, 5.688, 19.173], [4.399, 5.737, 23.274], [3.288, 5.621, 19.7], [1.591, 5.733, 23.311], [3.358, 0.556, 17.642], [6.844, 5.749, 23.324], [1.594, 2.234, 23.31], [0.566, 5.75, 19.562], [4.449, 3.993, 21.309], [0.447, 7.486, 22.887], [4.445, 0.49, 21.311], [0.446, 3.986, 22.886], [1.895, 2.212, 17.604], [3.139, 8.954, 15.916], [4.402, 2.245, 23.266], [5.876, 2.188, 19.558], [7.263, 2.219, 17.867], [10.016, 7.524, 19.27], [0.544, 2.245, 19.131], [4.718, 0.543, 19.209], [5.774, 4.051, 14.102], [9.798, 4.067, 19.111], [9.692, 0.5, 21.299], [3.284, 2.27, 19.567], [9.696, 7.494, 21.304], [4.449, 7.485, 21.314], [9.649, 9.249, 23.257], [5.695, 3.995, 22.898], [8.282, 5.749, 21.792], [7.74, 9.189, 15.91], [7.167, 7.497, 21.506], [6.844, 2.246, 23.318], [6.841, 9.246, 23.316], [8.523, 5.766, 19.618], [4.633, 3.847, 19.16], [5.878, 9.287, 19.49], [1.918, 0.485, 21.495], [9.65, 5.743, 23.265], [8.546, 2.398, 19.558], [8.28, 2.25, 21.788], [3.035, 9.236, 21.793], [0.67, 9.2, 19.42], [7.368, 9.339, 17.986], [0.911, 7.426, 17.585], [9.693, 3.997, 21.303], [1.922, 7.484, 21.502], [7.166, 4.002, 21.508], [1.918, 3.985, 21.497], [3.207, 4.047, 17.539], [9.652, 2.245, 23.259], [5.697, 7.493, 22.901], [3.034, 2.237, 21.788], [1.255, 2.004, 15.668], [10.046, 7.206, 15.793], [7.9, 6.505, 15.524], [3.446, 7.207, 17.75], [4.518, 4.052, 15.843], [4.72, 0.13, 15.702], [4.6, 7.206, 15.992], [2.468, 2.162, 14.139], [2.03, 8.781, 13.982], [7.625, 4.216, 15.217], [9.659, 0.969, 15.778], [6.013, 7.775, 17.546], [9.134, 4.35, 13.939], [6.078, 0.458, 17.557], [3.382, 0.071, 13.241], [7.797, 2.359, 15.873], [3.969, 2.194, 15.288], [5.775, 8.075, 14.62]]}, "run_times": ["melt and quench of 2 cells with the learned potential PET-MAD, 64 runs (162 atoms): 2,606 to 8,072 s each on 4 vCPUs (AMD EPYC, Intel Xeon).", "r²SCAN relaxation, 128 runs (162 atoms): 84 to 991 s each on 16 vCPUs (AMD EPYC, Intel Xeon).", "HSE06 single point, 4 runs (162 atoms): 425 to 813 s each on 16 vCPUs (AMD EPYC, Intel Xeon)."]}